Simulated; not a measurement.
{"formula": "Rb2Na2IrO4", "space_group": "P2_1/c", "property": "Bader charges", "method": {"name": "r²SCAN, with Bader's analysis of the density", "program": "our DFT code", "known_error": "In our tests on over 100 crystals, our DFT code's and VASP's mean charges of an element differed by 0.01 e in the median, and by about 0.3 e at most, in perchlorates, where our DFT code's match a calculation with all the electrons."}, "notes": ["A Bader charge is not an oxidation state: in a salt it's usually smaller, and in an alloy it also counts how the atoms share the space.", "Our own script averages the atoms' charges, and gives any maximum of the density on a bond between two like atoms of a non-metal or metalloid to those atoms.", "The values leave out spin–orbit coupling.", "The remaining notes are on the crystal's structure and ground state.", "With spin–orbit coupling a gap in r²SCAN is usually too narrow, so it needn't be nearer the real one than the gap without.", "The magnetic orders were compared without spin–orbit coupling, which is strong on Ir, and can change which is lowest.", "r²SCAN can choose the wrong magnetic order, or give one to a crystal that really has none."], "caution": "The crystal's structure or ground state is in some doubt; see the notes after the results.", "values": {"mean_charges_e": {"Rb": 0.82, "Na": 0.86, "Ir": 1.36, "O": -1.18}, "mean_basin_volumes_Å3": {"Rb": 24.9, "Na": 8.3, "Ir": 21.1, "O": 16.1}}, "structure": {"cell": {"a": 6.276, "b": 10.962, "c": 9.789, "beta": 115.68}, "sites": [["Rb", "4e", 0.1472, 0.1325, 0.2723], ["Rb", "4e", 0.1763, 0.6328, 0.0057], ["Na", "4e", 0.0642, 0.1095, 0.9113], ["Na", "4e", 0.4417, 0.6115, 0.4096], ["Ir", "4e", 0.4913, 0.1332, 0.7375], ["O", "4e", 0.2317, 0.0479, 0.746], ["O", "4e", 0.2465, 0.7214, 0.7631], ["O", "4e", 0.2832, 0.2284, 0.5689], ["O", "4e", 0.2915, 0.5445, 0.5869]], "relaxed_in": "r²SCAN", "starting_structure": "a calculated one from the Materials Project"}, "ground_state": {"method": "r²SCAN", "program": "our DFT code", "energy_above_hull_meV_per_atom": 0, "magnetic_order": "antiferromagnetic"}, "notes_on_the_results": {"notes": ["The remaining notes are on the crystal's structure and ground state.", "The ground state's band edges weren't searched for again with spin–orbit coupling, so its gap with that may be too wide.", "Without a U, the gap in r²SCAN of a compound with moments on an open d shell can be several times too narrow."]}, "run_times": {"this_property": ["Our DFT code, r²SCAN single point with Bader charges (72 atoms, 36 k-points, spin-polarised): 1.8 min on 16 vCPUs (AMD EPYC)."]}}